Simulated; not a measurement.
{"material": "amorphous Ga₂O₃", "defect": "S in place of Ga", "method": "These results are calculated by density functional theory, in the hybrid HSE06 unless a key names another functional. The film is modelled by 6 periodic cells, with no surface, which were chosen from 8 for a low energy and a wide gap. First the learned potential PET-MAD-S 1.6 quenched them from the melt at about 50 K/ps, with springs to keep hot anions from pairing. r²SCAN then aged each by keeping whichever of over 100 local disturbances lowered it, and r²SCAN+rVV10 relaxed it to zero stress. Plain r²SCAN then relaxed its atoms once more. Each site is a random Ga atom of a cell. The film only relaxes about the defect, and isn't melted or annealed with it, so an impurity that was there during growth may be bonded otherwise. Our plane-wave PAW DFT code relaxed each charge at fixed volume and spin, first in r²SCAN (500 eV) from distorted starts and from the neighbouring charges' structures, and then in HSE06 (450 eV) from the best of those, at the k-point (¼, ¼, ¼), with Γ too for the band edges. Spin–orbit coupling and zero-point motion are left out. Charged cells have Kumagai and Oba's correction, and vertical levels that of Gake et al., both in our own code, with the film's dielectric constants from perturbation theory in r²SCAN, at Γ in one to three of its cells.", "known_error": "In our tests, mostly on vacancies, H and main-group guests in oxides and nitrides, a site's thermodynamic level in HSE06 moved by 0.05 eV in VASP at the same structures (root mean square), by 0.2 in a cell four times as large, and by 0.2 with 60% more starts, which moved a mean of six sites by 0.1. Most hardly moved, and a few by 1 eV or more. Those starts moved HSE06's vertical levels by 0.4 eV, and formation energies in both HSE06 and r²SCAN by 0.2, apart from two sites in Si₃N₄. Where we compared them, HSE06's gaps of such cells lay from about 1.5 eV under measured ones (SiO₂ and AlN) to about 1 over (Nb₂O₅), so whether a level near an edge is in a real film's gap isn't settled.", "check_against_measurements": "In HSE06, eleven vertical levels in amorphous oxides were 0.9 eV from measured absorption, photoemission and detrapping energies (root mean square), which misses our bar of 0.6, though an absorption also has the attraction that these leave out. The error in a change was 1.2 eV, against 2.1 for predicting none. HSE06's thermodynamic levels in two silicate glasses failed against redox potentials in melts: under 80% of pairs were in order, and changes were worse than predicting none. A melt compensates each charge and these cells don't, and the errors follow the defect's charge, by about 1 eV for each unit.", "definitions": "A level is the Fermi level at which two relaxed charges are equal in energy, whatever barrier lies between them. A vertical level keeps the atoms of its first charge, and has no attraction between electron and hole. Each method's edges are its own highest filled and lowest empty levels of the same cell with nothing added. They can be tail states, and they and the film's own traps can lie on the miscoordinated atoms that a fast quench leaves. U is the level at which a charge gains an electron less that at which it loses one. It is given only at sites where every carrier is on or beside the defect, and the spin on the S changes in both steps with no bond between anions made or broken, so its mean needn't be the difference of the mean levels. A carrier counts as spread if under about half of it lies in a sphere of 15 atoms' volume. So small a cell can't hold a shallow, hydrogen-like state. A state with no unpaired electron is spin-restricted. Each method has its own state of each charge, which is the lowest that it found, except that one with a spread carrier has to be 0.7 eV lower to count, and one with a carrier trapped elsewhere 0.5 eV. Charges that weren't tried can be lower, as the film itself can trap further carriers. A bond is any contact within 0.45 Å of the covalent radii's sum that no third atom bridges at over 80°. Formation energies have the Fermi level at the method's own valence edge, and exchange atoms with orthorhombic S₈ and α-Ga. They leave out what the glass itself gained, where undoing the defect shows a gain. If the S held all the change, its formal valence would be the charge plus 3. An atom's spin or share is that in its Voronoi cell.", "charges_tried": ["+3", "+2", "+1", "0"], "site": "1 of 6", "place_angstrom": [0.97, 6.97, 7.98], "bonds_of_the_Ga_that_was_there_in_r2scan": "O at 1.81, O at 1.83, O at 1.86, O at 1.92 Å", "the_host_cells_atoms_by_number_of_bonds_in_r2scan": {"Ga": {"4": 16, "5": 20, "6": 6}, "O": {"2": 1, "3": 50, "4": 12}}, "structure_before_relaxing_made_from_the_r2scan_host": {"lattice_angstrom": [[11.111, 0.098, 0.059], [0.102, 10.433, 0.263], [0.052, 0.265, 10.515]], "positions_angstrom": {"Ga1": [1.2, 8.9, 10.68], "Ga2": [6.72, 6.31, 1.29], "Ga3": [4.69, 10.46, 4.02], "Ga4": [2.4, 1.36, 5.32], "Ga5": [0.75, 6.71, 3.29], "Ga6": [3.93, 7.1, 3.35], "Ga7": [7.64, 6.76, 4.57], "Ga8": [7.87, 10.58, 6.47], "Ga9": [4.87, 10.24, 7.3], "Ga10": [8.64, 5.41, 9.49], "Ga11": [9.61, 8.95, 4.11], "Ga12": [8.02, 1.93, 9.23], "Ga13": [0.39, 2.63, 6.72], "Ga14": [7.77, 4.08, 3.4], "Ga15": [3.79, 9.96, 0.9], "Ga16": [10.51, 0.43, 1.22], "Ga17": [8.23, 3.24, 6.55], "Ga18": [3.12, 8.26, 6.11], "Ga19": [4.16, 3.68, 3.56], "Ga20": [2.59, 4.76, 1.36], "Ga21": [6.22, 7.37, 7.66], "Ga22": [4.3, 7.14, -0.04], "Ga23": [2.93, 4.66, 9.01], "Ga24": [0.08, 9.61, 6.34], "Ga25": [8.02, 1.29, 3.11], "Ga26": [6.53, 9.09, 2.54], "Ga27": [5.93, 2.19, 5.08], "Ga28": [11.17, 5.56, 0.23], "Ga29": [2.01, 1.66, 2.13], "Ga30": [10.14, 5.52, 5.84], "Ga31": [9.03, 7.78, 7.33], "Ga32": [10.0, 10.26, 9.36], "Ga33": [2.04, 0.91, 8.44], "Ga34": [4.84, 1.81, 9.4], "Ga35": [6.63, 9.51, 9.96], "Ga36": [2.34, 5.07, 5.67], "Ga37": [6.11, 4.3, 9.17], "Ga38": [0.19, 2.93, 9.98], "Ga39": [1.76, 9.59, 3.54], "Ga40": [5.45, 4.99, 6.27], "Ga41": [9.3, 7.79, 1.32], "O42": [0.67, 5.65, 4.84], "O43": [8.42, 4.74, 5.06], "O44": [9.87, 1.63, 9.94], "O45": [1.35, 1.06, 3.73], "O46": [4.57, 8.45, 7.22], "O47": [9.44, 6.3, 0.33], "O48": [6.98, 5.29, 10.53], "O49": [6.32, 3.35, 6.48], "O50": [10.19, 9.11, 7.94], "O51": [9.38, 10.47, 2.79], "O52": [3.31, 0.21, 2.27], "O53": [7.96, 6.62, 8.27], "O54": [5.05, 6.97, 1.65], "O55": [0.92, 10.22, 9.39], "O56": [5.86, 0.36, 5.68], "O57": [6.41, 2.52, 10.02], "O58": [6.35, 0.44, 2.95], "O59": [6.27, 6.57, 5.77], "O60": [1.62, 4.32, 10.32], "O61": [8.36, 1.51, 7.41], "O62": [7.78, 8.47, 3.81], "O63": [10.22, 7.58, 2.89], "O64": [8.16, 10.44, 9.82], "O65": [10.25, 4.5, 9.85], "O66": [0.38, 8.89, 4.62], "O67": [3.64, 5.74, 10.38], "O68": [8.52, 2.85, 2.34], "O69": [0.92, 5.52, 1.83], "O70": [4.03, 4.3, 5.38], "O71": [4.33, 3.49, 8.84], "O72": [3.28, 6.74, 5.17], "O73": [3.1, 8.75, 10.64], "O74": [2.18, 5.53, 7.55], "O75": [7.44, 8.9, 7.27], "O76": [5.54, 0.32, 8.58], "O77": [3.28, 0.93, 7.07], "O78": [2.23, 7.81, 2.95], "O79": [1.09, 9.78, 1.73], "O80": [7.93, 3.86, 8.5], "O81": [5.6, 9.77, 0.94], "O82": [10.49, 6.39, 7.51], "O83": [9.42, 10.05, 5.62], "O84": [0.97, 7.19, 9.83], "O85": [3.13, 3.08, 2.04], "O86": [3.21, 1.14, 9.99], "O87": [0.48, 1.89, 1.13], "O88": [9.24, 7.21, 5.5], "O89": [3.11, 9.82, 5.07], "O90": [5.81, 7.92, 9.49], "O91": [5.99, 3.47, 3.66], "O92": [4.11, 1.82, 4.41], "O93": [7.49, 8.07, 1.14], "O94": [7.46, 5.83, 2.9], "O95": [3.5, 5.32, 2.93], "O96": [1.15, 2.55, 8.43], "O97": [0.75, 0.82, 6.42], "O98": [10.28, 9.09, 0.47], "O99": [5.37, 5.64, 8.01], "O100": [1.76, 3.19, 5.65], "O101": [7.83, 1.84, 4.92], "O102": [1.56, 8.43, 7.06], "O103": [5.03, 8.63, 3.61], "O104": [10.06, 3.75, 6.6], "S105": [0.97, 6.97, 7.98]}}, "gap_in_hse06_ev": 3.86, "gap_in_r2scan_ev": 2.68, "levels": [{"charges": "+3/+2", "above_valence_edge_in_hse06_ev": 3.87, "below_conduction_edge_in_hse06_ev": 0.0, "above_valence_edge_in_r2scan_ev": 2.72, "notes_on_hse06": ["Here it lies above the conduction edge, so charge +2 is at best metastable."]}, {"charges": "+2/+1", "above_valence_edge_in_hse06_ev": 1.24, "below_conduction_edge_in_hse06_ev": 2.63, "above_valence_edge_in_r2scan_ev": 0.48}, {"charges": "+1/0", "above_valence_edge_in_hse06_ev": 3.75, "below_conduction_edge_in_hse06_ev": 0.12, "above_valence_edge_in_r2scan_ev": 2.75}, {"charges": "+3/+1", "above_valence_edge_in_hse06_ev": 2.55, "below_conduction_edge_in_hse06_ev": 1.31, "above_valence_edge_in_r2scan_ev": 1.6}], "vertical_levels": [{"from_charge": "+2", "to_charge": "+3", "above_valence_edge_in_hse06_ev": -0.01, "below_conduction_edge_in_hse06_ev": 3.88, "notes_on_hse06": ["Here it lies within the valence band."]}, {"from_charge": "+2", "to_charge": "+1", "above_valence_edge_in_hse06_ev": 3.69, "below_conduction_edge_in_hse06_ev": 0.18}, {"from_charge": "0", "to_charge": "+1", "above_valence_edge_in_hse06_ev": 1.24, "below_conduction_edge_in_hse06_ev": 2.62}], "u_by_charge_in_hse06_ev": {"+2": -2.63, "+1": 2.51}, "states_in_hse06": [{"charge": "+3", "unpaired_electrons": 0, "lowest_of_the_charges_tried_at_fermi_levels": "below 2.55 eV", "formation_energy_in_r2scan_ev": -0.86, "correction_included_in_hse06_ev": 1.18, "bonds_of_the_added_S": "O at 1.45, O at 1.47, O at 1.47, O at 1.51 Å", "unpaired_electrons_tried_in_either_method": [0], "starts": {"HSE06": 1, "r²SCAN": 8}, "largest_force_ev_per_angstrom": 0.019, "relaxed_positions_of_atoms_that_moved_over_0.15_angstrom": {"Ga1": [1.21, 9.35, 10.96], "Ga5": [0.72, 6.72, 3.09], "Ga7": [7.67, 6.6, 4.54], "Ga8": [7.74, 10.58, 6.74], "Ga13": [0.42, 2.84, 6.72], "Ga14": [7.79, 3.86, 3.38], "Ga16": [9.89, 1.4, 1.52], "Ga18": [3.27, 8.23, 6.05], "Ga19": [4.18, 3.54, 3.4], "Ga24": [-0.37, 10.13, 6.16], "Ga25": [8.04, 1.03, 3.5], "Ga27": [5.88, 2.33, 5.12], "Ga28": [11.18, 5.53, 0.06], "Ga29": [1.87, 1.56, 2.06], "Ga30": [10.16, 5.52, 5.57], "Ga36": [2.42, 5.01, 5.04], "Ga39": [1.62, 9.67, 3.66], "O42": [0.66, 5.64, 4.59], "O43": [8.52, 4.87, 4.87], "O44": [9.79, 1.73, 10.08], "O50": [10.12, 9.34, 7.75], "O53": [8.13, 6.64, 8.24], "O56": [5.93, 0.58, 5.87], "O58": [6.36, 0.32, 3.17], "O62": [7.78, 8.29, 3.79], "O65": [10.31, 4.54, 9.56], "O66": [0.18, 9.09, 4.74], "O68": [8.62, 2.51, 2.38], "O69": [0.96, 5.72, 1.57], "O70": [4.13, 4.25, 5.24], "O73": [3.0, 8.77, 10.78], "O78": [2.12, 7.91, 3.01], "O79": [1.06, 10.2, 1.88], "O82": [11.06, 6.48, 7.37], "O83": [9.01, 10.32, 5.38], "O84": [1.08, 6.97, 9.33], "O87": [0.33, 2.28, 1.23], "O91": [5.97, 3.33, 3.47], "O94": [7.4, 5.64, 2.85], "O95": [3.21, 5.26, 3.06], "O97": [0.62, 1.03, 6.38], "O98": [10.49, 8.7, 0.28], "O101": [7.84, 2.31, 4.85], "O102": [1.77, 7.97, 7.28], "O104": [10.06, 3.93, 6.58], "S105": [1.23, 6.75, 7.88]}}, {"charge": "+2", "unpaired_electrons": 1, "carriers": "on or beside the defect", "formation_energy_in_r2scan_ev": 1.86, "correction_included_in_hse06_ev": 0.55, "bonds_of_the_added_S": "O at 1.48, O at 1.51, O at 1.51 Å", "atoms_with_most_spin": [{"atom": "O74", "spin": 0.38, "from_the_added_atom_angstrom": 2.2, "bonds": "Ga at 1.82, Ga at 1.90 Å"}, {"atom": "S105", "spin": 0.31}, {"atom": "O102", "spin": 0.12, "from_the_added_atom_angstrom": 1.5, "bonds": "S at 1.51, Ga at 1.97 Å"}], "other_minima": [{"uncorrected_energy_over_this_in_hse06_ev": 0.08, "unpaired_electrons": 1}], "unpaired_electrons_tried_in_either_method": [1], "starts": {"HSE06": 2, "r²SCAN": 23}, "largest_force_ev_per_angstrom": 0.029, "relaxed_positions_of_atoms_that_moved_over_0.15_angstrom": {"Ga1": [1.21, 9.31, 10.97], "Ga5": [0.76, 6.65, 3.15], "Ga7": [7.66, 6.59, 4.54], "Ga8": [7.75, 10.56, 6.76], "Ga13": [0.42, 2.82, 6.76], "Ga14": [7.76, 3.83, 3.4], "Ga16": [9.89, 1.4, 1.53], "Ga24": [-0.38, 10.12, 6.16], "Ga25": [8.04, 1.0, 3.52], "Ga28": [11.21, 5.55, 0.05], "Ga29": [1.87, 1.57, 2.09], "Ga30": [10.15, 5.51, 5.59], "Ga32": [10.08, 10.22, 9.5], "Ga36": [2.38, 5.02, 5.52], "Ga39": [1.6, 9.65, 3.65], "O43": [8.5, 4.83, 4.91], "O44": [9.79, 1.74, 10.08], "O50": [10.06, 9.4, 7.77], "O53": [8.12, 6.63, 8.25], "O56": [5.94, 0.56, 5.88], "O58": [6.36, 0.3, 3.18], "O62": [7.78, 8.28, 3.77], "O65": [10.33, 4.55, 9.57], "O66": [0.16, 9.07, 4.76], "O68": [8.61, 2.49, 2.38], "O69": [0.98, 5.68, 1.6], "O73": [3.02, 8.76, 10.78], "O74": [2.27, 5.17, 7.41], "O78": [2.11, 7.9, 3.01], "O79": [1.1, 10.19, 1.87], "O82": [10.93, 6.72, 7.45], "O83": [9.0, 10.31, 5.38], "O84": [1.0, 7.16, 9.41], "O87": [0.33, 2.28, 1.24], "O91": [5.93, 3.35, 3.5], "O94": [7.42, 5.62, 2.85], "O97": [0.61, 1.0, 6.4], "O98": [10.46, 8.75, 0.35], "O101": [7.82, 2.3, 4.84], "O102": [1.66, 8.27, 7.32], "O104": [10.06, 3.94, 6.62], "S105": [1.15, 6.98, 7.92]}}, {"charge": "+1", "unpaired_electrons": 0, "carriers": "on or beside the defect", "lowest_of_the_charges_tried_at_fermi_levels": "above 2.55 eV and below 3.75 eV", "formation_energy_in_r2scan_ev": 2.34, "correction_included_in_hse06_ev": 0.17, "bonds_of_the_added_S": "O at 1.48, O at 1.52, O at 1.64 Å", "other_minima": [{"uncorrected_energy_over_this_in_hse06_ev": 0.21, "unpaired_electrons": 0}], "unpaired_electrons_tried_in_either_method": [0, 2], "starts": {"HSE06": 2, "r²SCAN": 39}, "largest_force_ev_per_angstrom": 0.016, "relaxed_positions_of_atoms_that_moved_over_0.15_angstrom": {"Ga1": [1.26, 8.97, 10.84], "Ga2": [6.98, 6.35, 1.26], "Ga8": [7.73, 10.67, 6.44], "Ga16": [10.53, 0.46, 1.44], "Ga18": [3.28, 8.15, 6.04], "Ga24": [-0.18, 9.88, 6.27], "Ga28": [10.97, 5.52, 0.48], "Ga31": [8.95, 8.02, 7.3], "Ga36": [2.37, 5.01, 5.46], "Ga41": [9.54, 7.83, 1.16], "O44": [9.87, 1.81, 9.6], "O47": [9.1, 6.09, 0.68], "O51": [9.42, 10.56, 3.0], "O53": [8.15, 6.75, 8.31], "O61": [8.28, 1.61, 7.29], "O64": [8.17, 10.5, 9.63], "O66": [0.32, 8.97, 4.75], "O69": [0.82, 5.26, 1.99], "O72": [3.43, 6.64, 5.11], "O82": [11.02, 6.36, 7.51], "O83": [9.22, 9.97, 5.65], "O84": [0.25, 7.48, 10.68], "O88": [9.28, 7.12, 5.66], "O93": [7.62, 8.16, 1.13], "O98": [10.11, 9.49, 0.59], "O102": [1.69, 7.85, 7.05], "S105": [1.24, 6.71, 7.94]}}, {"charge": "0", "unpaired_electrons": 1, "carriers": "on or beside the defect", "lowest_of_the_charges_tried_at_fermi_levels": "above 3.75 eV", "formation_energy_in_r2scan_ev": 5.09, "bonds_of_the_added_S": "O at 1.50, O at 1.56 Å", "atoms_with_most_spin": [{"atom": "S105", "spin": 0.6}, {"atom": "O82", "spin": 0.13, "from_the_added_atom_angstrom": 1.5, "bonds": "S at 1.50, Ga at 2.26 Å"}], "unpaired_electrons_tried_in_either_method": [1], "starts": {"HSE06": 1, "r²SCAN": 26}, "largest_force_ev_per_angstrom": 0.03, "relaxed_positions_of_atoms_that_moved_over_0.15_angstrom": {"Ga1": [1.24, 8.96, 10.85], "Ga2": [6.98, 6.35, 1.3], "Ga24": [-0.11, 9.84, 6.25], "Ga28": [11.01, 5.46, 0.52], "Ga30": [10.15, 5.43, 5.7], "Ga31": [9.02, 7.93, 7.35], "Ga41": [9.55, 7.79, 1.18], "O43": [8.51, 4.59, 5.03], "O44": [9.86, 1.77, 9.77], "O47": [9.11, 6.05, 0.72], "O50": [10.17, 9.3, 7.89], "O51": [9.4, 10.58, 2.9], "O53": [8.14, 6.72, 8.37], "O54": [5.22, 6.97, 1.65], "O64": [8.16, 10.5, 9.67], "O69": [0.86, 5.23, 2.04], "O74": [2.33, 5.32, 7.43], "O82": [10.92, 6.74, 7.64], "O83": [9.28, 10.0, 5.59], "O84": [0.29, 7.42, 10.74], "O88": [9.24, 7.06, 5.66], "O93": [7.64, 8.15, 1.14], "O98": [10.13, 9.43, 0.57], "O104": [10.12, 3.91, 6.78], "S105": [1.03, 7.36, 8.09]}}]}